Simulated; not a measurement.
{"material": "P6₃/mmc Hf₂S(0001) on P6₃/mmc V₂AlC(0001)", "family": "joints between two conductors", "design": {"substrate": "V2AlC", "film": "Hf2S", "fit": 1}, "method": "One abrupt interface between two stoichiometric slabs in vacuum, at 0 K, with the film strained to the substrate. Indices are on the axes of each space group's standard setting. Each crystal was relaxed beforehand in r²SCAN+rVV10 in VASP. The learned potential PET-MAD ranked its faces and endings, and with D3 chose the arrangement, and but for magnetic metals and some other magnets set the film's thinning and inner displacements and each slab's far face, which DFT holds as they are. r²SCAN+rVV10 in our DFT code (PAW, 480 eV, dipole correction) relaxed up to 6 Å on each side of the interface, and the same atoms of each slab alone, for up to three pairs of endings. The values are those of the pair with the highest work of separation less the cost of its two cuts, which is the potential's less what the bare slabs gain in DFT.", "check_against_measurements": {"summary": "The works were compared with published values for 30 pairs. The 6 pairs of solid elements, whose values rest on estimated surface energies, were 0.27 J/m² off (root mean square), but the 24 of a metal on a carbide, nitride or boride, mostly measured as liquid drops and then raised by 28% (the median by which the solid metals' calculated surface energies exceed their liquids' measured surface tensions), were 1.3 J/m² too high on average, and their differences hardly beat predicting none (1.15 against 1.26 J/m²). The work functions of 41 faces, nearly all of elements, were 0.31 eV off, and 0.11 eV too low on average. Works between other compounds, and the distance, are unchecked. About a fifth of the library was added after this comparison: most of its magnets, ordered alloys and semimetals, every crystal of over 24 atoms, and those with Pr, Nd or a noble gas.", "properties": {"work of separation": {"bar": "missed, with an error in a change of 1.18 J/m², against a bar of 0.45 and 1.44 for predicting no change", "least_change_taken_as_resolved": "1.45 J/m²"}, "contact potential": {"bar": "missed, with an error in a change of 0.41 eV, against a bar of 0.30 and 0.82 for predicting no change", "least_change_taken_as_resolved": "0.45 eV"}}}, "warnings": ["Nothing tests how far the two crystals would react in time, or whether this interface could be grown. Other faces, endings or oxygen contents can give very different values."], "substrate": {"formula": "V2AlC", "space_group": "P6_3/mmc", "lattice_lengths_A": [2.88, 2.88, 13.097], "face": "(0001)", "cells_in_the_ending": 1, "outer_planes_before_relaxing": "V, C at 1.1 Å, V at 2.3 Å", "on_the_relaxed_bare_face": "each element's outermost atom lies at a depth of 0.0 Å for V, 1.0 Å for C and 4.4 Å for Al", "bare_work_function_eV": 4.91}, "film": {"formula": "Hf2S", "space_group": "P6_3/mmc", "lattice_lengths_A": [3.366, 3.366, 11.71], "face": "(0001)", "cells_in_the_ending": 1, "outer_planes_before_relaxing": "Hf, Hf at 2.3 Å", "on_the_relaxed_bare_face": "each element's outermost atom lies at a depth of 0.0 Å for Hf and 4.1 Å for S", "note": "The lattice lengths are the unstrained crystal's, and the bare levels the strained film's.", "bare_work_function_eV": 4.54}, "fit": "3 cells of Hf₂S(0001) on 4 of V₂AlC(0001), with [01-10] along [11-20], in 28.7 Å² and 50 atoms; the film is strained by −1.2% and −1.2% in the plane and +0.7% along its normal", "values": {"work_of_separation_J_per_m2": 4.41, "shortest_distance_across_A": 2.62, "contact_potential_eV": -0.37}, "standard_errors": {}, "definitions": {"work_of_separation_J_per_m2": "The energy to part the interface into two relaxed slabs, with the film still strained.", "shortest_distance_across_A": "The shortest distance between an atom of the substrate and one of the film.", "contact_potential_eV": "The film's work function less the substrate's, on the bare faces that join."}, "search": ["the learned potential PET-MAD, with D3's dispersion, relaxed 32 placings of 4 pairs of endings, and has a work of separation of 4.85 J/m² for this one", "V₂AlC ends, before relaxing and in one cell of its face, in V, C at 1.1 Å, V at 2.3 Å", "Hf₂S ends, before relaxing and in one cell of its face, in Hf, Hf at 2.3 Å"], "other_endings": ["in the same DFT with V₂AlC ending in Al, V at 2.1 Å, which ranks 0.74 J/m² behind: contact potential +0.29 eV and work of separation 3.70 J/m², with a bare work function of 4.25 eV for V₂AlC and Hf–Al nearest across (its joined cell's furthest atom, of Hf, moved 0.27 Å)", "in the same DFT with Hf₂S ending in S, Hf at 1.8 Å, which ranks 0.82 J/m² behind: contact potential +1.17 eV and work of separation 3.56 J/m², with a bare work function of 6.08 eV for Hf₂S and S–V nearest across (its joined cell's furthest atom, of S, moved 0.27 Å)"], "bonding": "shortest distance across 2.62 Å (Hf–V, the film's atom first); contacts within 1.17 times their covalent radii and 0.7 Å of both atoms' shortest: Hf–V 24.4 per nm² at 2.62–3.27 Å", "structure": {"cell_A": [[5.759, 0.0, 0.0], [-2.88, 4.988, 0.0], [0.0, 0.0, 38.4]], "symbols": "Al V C V Al V C V Al V C V Al V C V Al V C V Al V C V Al V C V Al V C V S Hf Hf S Hf Hf S Hf Hf S Hf Hf S Hf Hf S Hf Hf", "substrate_atoms": 32, "positions_from_the_learned_potential_A": [[0.0, 1.67, 7.5], [1.44, 0.83, 9.7], [0.0, 0.0, 10.82], [0.0, 1.67, 11.96], [1.44, 0.83, 14.11], [-0.0, 1.67, 16.26], [0.03, 0.01, 17.39], [1.5, 0.85, 18.46], [-1.44, 4.16, 7.5], [0.0, 3.33, 9.7], [-1.44, 2.5, 10.82], [-1.44, 4.16, 11.96], [0.0, 3.33, 14.11], [-1.44, 4.15, 16.26], [4.29, 2.48, 17.38], [-0.06, 3.29, 18.52], [2.88, 1.67, 7.5], [4.32, 0.83, 9.7], [2.88, 0.0, 10.82], [2.88, 1.67, 11.96], [4.32, 0.83, 14.11], [2.88, 1.66, 16.27], [0.02, 4.97, 17.4], [4.35, 0.81, 18.54], [1.44, 4.16, 7.5], [2.88, 3.33, 9.7], [1.44, 2.5, 10.82], [1.44, 4.16, 11.96], [2.88, 3.33, 14.11], [1.45, 4.15, 16.28], [1.43, 2.51, 17.41], [2.86, 3.36, 18.53], [1.82, 2.29, 30.9], [0.86, 0.63, 29.35], [-0.1, 2.29, 26.93], [1.82, 2.29, 25.14], [-0.09, 2.29, 23.38], [0.78, 0.6, 20.99], [-1.06, 3.95, 30.9], [3.74, 2.29, 29.35], [2.78, 3.96, 26.93], [-1.05, 3.95, 25.14], [2.78, 3.96, 23.39], [3.75, 2.27, 20.96], [4.7, 0.63, 30.9], [0.86, 3.95, 29.35], [2.78, 0.63, 26.93], [4.7, 0.63, 25.14], [2.78, 0.63, 23.37], [0.93, 4.0, 20.95]], "relaxed_positions_A": [[0.0, 1.67, 7.5], [1.44, 0.83, 9.7], [0.0, 0.0, 10.82], [0.0, 1.67, 11.96], [1.44, 0.83, 14.11], [-0.01, 1.66, 16.25], [0.01, 0.0, 17.39], [1.47, 0.85, 18.45], [-1.44, 4.16, 7.5], [0.0, 3.33, 9.7], [-1.44, 2.5, 10.82], [-1.44, 4.16, 11.96], [0.0, 3.33, 14.11], [-1.45, 4.15, 16.26], [4.29, 2.48, 17.38], [-0.05, 3.29, 18.5], [2.88, 1.67, 7.5], [4.32, 0.83, 9.7], [2.88, 0.0, 10.82], [2.88, 1.67, 11.96], [4.32, 0.83, 14.11], [2.87, 1.66, 16.26], [0.01, 4.97, 17.4], [4.33, 0.82, 18.54], [1.44, 4.16, 7.5], [2.88, 3.33, 9.7], [1.44, 2.5, 10.82], [1.44, 4.16, 11.96], [2.88, 3.33, 14.11], [1.44, 4.16, 16.27], [1.42, 2.51, 17.39], [2.85, 3.34, 18.53], [1.86, 2.3, 30.89], [0.9, 0.64, 29.34], [-0.05, 2.31, 26.92], [1.86, 2.3, 25.15], [-0.05, 2.31, 23.38], [0.86, 0.62, 20.98], [-1.02, 3.97, 30.89], [3.78, 2.3, 29.34], [2.83, 3.97, 26.92], [-1.01, 3.97, 25.15], [2.82, 3.97, 23.4], [3.8, 2.3, 20.97], [4.74, 0.64, 30.89], [0.9, 3.97, 29.34], [2.83, 0.64, 26.92], [4.74, 0.65, 25.15], [2.83, 0.63, 23.38], [1.01, 4.01, 20.94]], "largest_force_eV_per_A": 0.041}, "run_times": ["structure search with the learned potential PET-MAD and D3 (50 atoms): 69 s on 16 vCPUs (AMD EPYC).", "r²SCAN+rVV10 relaxation of a slab in our DFT code, 7 runs (18 to 50 atoms): 49 to 244 s each on 16 vCPUs (AMD EPYC, Intel Xeon).", "r²SCAN+rVV10 single point of a slab in our DFT code, 7 runs (18 to 50 atoms): 21 to 256 s each on 16 vCPUs (AMD EPYC, Intel Xeon)."]}